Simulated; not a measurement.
{"formula": "Ga2O3", "crystal": "β-Ga2O3", "space_group": "C2/m", "property": "how much a point defect lowers the lattice thermal conductivity", "of": {"defect": "Ni on Ga's site", "site": "4i (0.3412, 0, 0.1853)", "charge": -1, "unpaired_electrons": 2, "guest's_distance_from_that_site_in_r²SCAN_Å": 0.04, "masses_amu": {"Ni": 58.7, "Ga": 69.7}, "1e20_per_cm3_as_percent_of_the_atoms": 0.11}, "series": ["Defects on Ga's site in β-Ga2O3, at a charge of −1, as scatterers of heat", "Ni on Ga's site in β-Ga2O3, at each charge, as a scatterer of heat", "Ni on Ga's site in different crystals, at a charge of −1, as a scatterer of heat"], "method": {"programs": "VASP 6.6.1 for the forces, phono3py 4.13 for three-phonon scattering and the Boltzmann equation, FourPhonon 1.3 for four-phonon scattering, and our own scripts for the sum over the three lowest branches, isotope scattering (by Tamura's formula), relaxations, force constants and T-matrix", "steps": ["The defect's spin and starting structure were taken from a separate search of ours in VASP, among several structures. By that search's energies in r²SCAN, set against HSE06's band edges, this is its stable charge for Fermi levels from 2.27 to 4.2 eV above the valence-band top, in a gap of 4.2 eV.", "It was relaxed in r²SCAN in supercells of 90 and 160 sites, and from r²SCAN's structure in HSE06 and in PBEsol in 90, each at that method's own lattice constants, in a uniform background charge, with its spin held. Its distances and stretching constants are given for the large supercell in r²SCAN, and for the small one in the other two. ", "In each of those, force constants were calculated for the guest and its first neighbours, and for any far-moved or spin-bearing atoms and their neighbours, by moves of ±0.02 Å, with symmetry used for equivalent atoms. In r²SCAN's small supercell that was done for the nearest 16 atoms, out to about the second neighbours, and every method takes the outer ones' part from there. HSE06 and PBEsol take the change from the small supercell to the large one from r²SCAN. Further out, to about 9 Å, the change in the force constants comes from the defect's strain and the pure crystal's third-order constants.", "Each phonon's rate of scattering is the T-matrix's, which holds to all orders for one defect in an endless crystal (after Mingo and others, 2010). It's averaged over the defect's orientations, multiplied by the concentration, and added to the phonon's other rates. A rate that is given for a frequency is a weighted mean over the phonons within about 12% of it, each scaled to it as the fourth power (or within about 20% and as the square, for the pure crystal's). So near a sharp resonance it can be far from the rate at that very frequency. Mass and bonds interfere, so their separate parts don't add up to the whole. A resonance here is a frequency at which one scattering channel's phase shift rises through an odd multiple of π/2, where that channel scatters as strongly as it can. It may be sharp or very broad, and is counted only if the shift goes on by at least 0.1π before it falls back. The shifts are found with the crystal's spectrum smoothed over about 0.2% of its highest frequency, so a resonance that needs a sharper feature of that spectrum, such as a flat band's edge, isn't counted. In 200 tests on coarser grids of frequencies and wavevectors, 96% gave the same result within 3%. In the others the lowest resonance moved by up to 60%, or was found on only one grid.", "The pure crystal was relaxed in each method, at 0 K and with no thermal expansion. HSE06's was relaxed in r²SCAN with the hybrid's change in the forces and stress added, as found in a supercell of 90 atoms.", "Its harmonic force constants come from moving each atom by ±0.02 Å, in r²SCAN in a supercell of 160 atoms. HSE06's and PBEsol's are those, plus the method's own difference from r²SCAN in 90 atoms. Each supercell has one k-point, away from Γ, and a cutoff of 420 eV. The dipoles' long-range part has VASP's Born charges in PBEsol, and the electronic permittivity in r²SCAN from our DFT code. It's multiplied by 1.05 in HSE06 and 0.91 in PBEsol, as fitted to their distant force constants.", "Its third- and fourth-order constants were fitted to the forces in small, randomly shaken supercells, in r²SCAN and in PBEsol. HSE06 has no fit of its own. It takes r²SCAN's, with the third order multiplied by 0.99, the ratio of the two methods' cubic forces in one shaken supercell.", "The conductivity is the lattice's alone, with three-phonon, four-phonon and natural isotope scattering, and is a mean over directions unless one is named. Relaxation times were summed over a mesh of 2,990 wavevectors, except in the three lowest branches, which our own script summed over 6,000 distinct ones that crowd towards Γ. There the three- and four-phonon rates are interpolated, with the three-phonon ones near Γ calculated on meshes two and four times as fine. For longer waves than were calculated, both are taken to fall as the square of the frequency. What the full solution of the Boltzmann equation adds to the relaxation times' result was taken from a mesh of 126 wavevectors, and the tunnelling between branches was added."], "known_error": "This method missed our pass mark against measurements at 300 K. For 11 impurities that give few free carriers, r²SCAN's added thermal resistivity is typically off by a factor of 1.6, either way, where the mark was 1.5. The worst three are off by 2.5 to 3, and the conductivity itself typically by 22%. Of 21 pairs of their samples that differ clearly, 15 are in the right order. A twelfth impurity gave no result. No oxide is in that check. It's much worse for dopants that give free carriers. For five in Si, 3C-SiC and GaN, the measured added resistivity is typically four times r²SCAN's, and can be far more, probably because the carriers' own scattering is left out. So these values aren't those of a crystal with that many free carriers. The change in the force constants is cut off beyond the nearest atoms, in every method alike. Against r²SCAN's own forces for a frozen sound wave, on ten dopants, that put the bonds' part of the scattering off by about 10% in the middle of the acoustic band, and by a typical factor of 1.5 (2.7 at worst) at the lowest frequencies tested, either way. Against published calculations of 12 defects, r²SCAN's added resistivity is within 40% for nine. For three shallow dopants it's about two to four times smaller than theirs, which we haven't explained."}, "results": {"r²SCAN": {"mean_conductivity_at_300_K_without_free_carriers_W_per_m_K": {"pure": 19.0, "1e17 per cm³": 19.0, "1e18 per cm³": 19.0, "1e19 per cm³": 19.0, "1e20 per cm³": 18.5, "1e21 per cm³": 15.5}, "defects_per_cm3_that_lower_it_by": {"a tenth": 4.2e+20, "half": "over 1e21"}, "with_1e20_defects_per_cm3": {"fall_at_300_K_percent": 2.9, "added_thermal_resistivity_at_300_K_m_K_per_kW": 1.5, "conductivity_at_300_K_with_part_of_the_scattering_W_per_m_K": {"the change of mass alone": 19.0, "the change of the bonds alone": 18.5}, "other_conductivities_W_per_m_K": {"along a, at 300 K": {"pure": 14.1, "with_defects": 13.7}, "along b, at 300 K": {"pure": 24.5, "with_defects": 23.6}, "across a and b, at 300 K": {"pure": 18.6, "with_defects": 18.1}, "at 200 K": {"pure": 32.5, "with_defects": 30.9}, "at 400 K": {"pure": 13.6, "with_defects": 13.3}, "at 600 K": {"pure": 8.71, "with_defects": 8.61}, "with boundaries that limit free paths to 20 nm, at 300 K": {"pure": 6.17, "with_defects": 5.98}, "with boundaries that limit free paths to 100 nm, at 300 K": {"pure": 10.2, "with_defects": 9.83}, "with boundaries that limit free paths to 1000 nm, at 300 K": {"pure": 15.0, "with_defects": 14.5}}, "below_which_half_of_the_heat_is_carried_by_relaxation_times_at_300_K": {"frequency_THz": {"pure": 2.3}, "free_path_nm": {"pure": 79}}, "mean_scattering_rates_of_phonons_at_300_K_per_ns": {"1 THz": {"by_the_defects": 0.05, "by_their_mass_alone": 0.002, "by_their_bonds_alone": 0.048, "in_the_pure_crystal": 16}, "1.5 THz": {"by_the_defects": 0.21, "by_their_mass_alone": 0.011, "by_their_bonds_alone": 0.21, "in_the_pure_crystal": 36}, "2 THz": {"by_the_defects": 0.75, "by_their_mass_alone": 0.039, "by_their_bonds_alone": 0.76, "in_the_pure_crystal": 63}, "3 THz": {"by_the_defects": 3.5, "by_their_mass_alone": 0.2, "by_their_bonds_alone": 3.5, "in_the_pure_crystal": 130}, "4 THz": {"by_the_defects": 15, "by_their_mass_alone": 1.6, "by_their_bonds_alone": 13, "in_the_pure_crystal": 210}, "6 THz": {"by_the_defects": 28, "by_their_mass_alone": 2.8, "by_their_bonds_alone": 23, "in_the_pure_crystal": 320}}}, "lowest_resonance": {"frequency_THz": 5.1}, "the_guest's_neighbours": [{"to": "1 O", "distance_Å": 2.0, "stretching_constant_eV_per_Å2": 5.0}, {"to": "2 O", "distance_Å": 2.04, "stretching_constant_eV_per_Å2": 4.0}, {"to": "1 O", "distance_Å": 2.06, "stretching_constant_eV_per_Å2": 3.3}, {"to": "2 O", "distance_Å": 2.13, "stretching_constant_eV_per_Å2": 1.6}], "Ga's_neighbours_in_the_pure_crystal": [{"to": "3 O", "distance_Å": 1.95, "stretching_constant_eV_per_Å2": 6.1}, {"to": "1 O", "distance_Å": 2.01, "stretching_constant_eV_per_Å2": 3.3}, {"to": "2 O", "distance_Å": 2.08, "stretching_constant_eV_per_Å2": 1.2}], "principal_stiffnesses_against_moving_that_atom_alone_eV_per_Å2": {"Ni": [11.0, 15.2, 15.9], "Ga in the pure crystal": [13.7, 18.4, 19.8]}}, "HSE06": {"mean_conductivity_at_300_K_without_free_carriers_W_per_m_K": {"pure": 16.4, "1e17 per cm³": 16.4, "1e18 per cm³": 16.4, "1e19 per cm³": 16.4, "1e20 per cm³": 16.0, "1e21 per cm³": 13.8}, "defects_per_cm3_that_lower_it_by": {"a tenth": 5.3e+20, "half": "over 1e21"}, "with_1e20_defects_per_cm3": {"fall_at_300_K_percent": 2.3, "added_thermal_resistivity_at_300_K_m_K_per_kW": 1.5, "conductivity_at_300_K_with_part_of_the_scattering_W_per_m_K": {"the change of mass alone": 16.4, "the change of the bonds alone": 16.1}, "other_conductivities_W_per_m_K": {"along a, at 300 K": {"pure": 12.1, "with_defects": 11.9}, "along b, at 300 K": {"pure": 20.9, "with_defects": 20.3}, "across a and b, at 300 K": {"pure": 16.3, "with_defects": 16.0}, "at 200 K": {"pure": 27.7, "with_defects": 26.6}, "at 400 K": {"pure": 11.8, "with_defects": 11.6}, "at 600 K": {"pure": 7.61, "with_defects": 7.54}, "with boundaries that limit free paths to 20 nm, at 300 K": {"pure": 5.65, "with_defects": 5.5}, "with boundaries that limit free paths to 100 nm, at 300 K": {"pure": 9.04, "with_defects": 8.77}, "with boundaries that limit free paths to 1000 nm, at 300 K": {"pure": 13.1, "with_defects": 12.7}}, "below_which_half_of_the_heat_is_carried_by_relaxation_times_at_300_K": {"frequency_THz": {"pure": 2.2}, "free_path_nm": {"pure": 74}}, "mean_scattering_rates_of_phonons_at_300_K_per_ns": {"1 THz": {"by_the_defects": 0.041, "by_their_mass_alone": 0.002, "by_their_bonds_alone": 0.04, "in_the_pure_crystal": 21}, "1.5 THz": {"by_the_defects": 0.19, "by_their_mass_alone": 0.01, "by_their_bonds_alone": 0.19, "in_the_pure_crystal": 47}, "2 THz": {"by_the_defects": 0.76, "by_their_mass_alone": 0.04, "by_their_bonds_alone": 0.77, "in_the_pure_crystal": 82}, "3 THz": {"by_the_defects": 3.3, "by_their_mass_alone": 0.21, "by_their_bonds_alone": 3.5, "in_the_pure_crystal": 160}, "4 THz": {"by_the_defects": 17, "by_their_mass_alone": 1.9, "by_their_bonds_alone": 15, "in_the_pure_crystal": 280}, "6 THz": {"by_the_defects": 27, "by_their_mass_alone": 3.0, "by_their_bonds_alone": 20, "in_the_pure_crystal": 380}}}, "lowest_resonance": {"frequency_THz": 5.1}, "the_guest's_neighbours": [{"to": "1 O", "distance_Å": 2.01, "stretching_constant_eV_per_Å2": 4.7}, {"to": "2 O", "distance_Å": 2.04, "stretching_constant_eV_per_Å2": 4.1}, {"to": "1 O", "distance_Å": 2.07, "stretching_constant_eV_per_Å2": 3.0}, {"to": "2 O", "distance_Å": 2.13, "stretching_constant_eV_per_Å2": 1.4}], "Ga's_neighbours_in_the_pure_crystal": [{"to": "2 O", "distance_Å": 1.94, "stretching_constant_eV_per_Å2": 5.8}, {"to": "1 O", "distance_Å": 1.94, "stretching_constant_eV_per_Å2": 5.4}, {"to": "1 O", "distance_Å": 2.01, "stretching_constant_eV_per_Å2": 3.1}, {"to": "2 O", "distance_Å": 2.08, "stretching_constant_eV_per_Å2": 0.8}], "principal_stiffnesses_against_moving_that_atom_alone_eV_per_Å2": {"Ni": [11.0, 15.2, 15.5], "Ga in the pure crystal": [13.3, 17.4, 19.4]}}, "PBEsol": {"mean_conductivity_at_300_K_without_free_carriers_W_per_m_K": {"pure": 17.2, "1e17 per cm³": 17.2, "1e18 per cm³": 17.2, "1e19 per cm³": 17.2, "1e20 per cm³": 16.7, "1e21 per cm³": 13.9}, "defects_per_cm3_that_lower_it_by": {"a tenth": 4e+20, "half": "over 1e21"}, "with_1e20_defects_per_cm3": {"fall_at_300_K_percent": 3.0, "added_thermal_resistivity_at_300_K_m_K_per_kW": 1.8, "conductivity_at_300_K_with_part_of_the_scattering_W_per_m_K": {"the change of mass alone": 17.2, "the change of the bonds alone": 16.7}, "other_conductivities_W_per_m_K": {"along a, at 300 K": {"pure": 12.5, "with_defects": 12.2}, "along b, at 300 K": {"pure": 22.4, "with_defects": 21.6}, "across a and b, at 300 K": {"pure": 16.8, "with_defects": 16.3}, "at 200 K": {"pure": 29.1, "with_defects": 27.6}, "at 400 K": {"pure": 12.3, "with_defects": 12.1}, "at 600 K": {"pure": 7.93, "with_defects": 7.83}, "with boundaries that limit free paths to 20 nm, at 300 K": {"pure": 5.83, "with_defects": 5.64}, "with boundaries that limit free paths to 100 nm, at 300 K": {"pure": 9.48, "with_defects": 9.12}, "with boundaries that limit free paths to 1000 nm, at 300 K": {"pure": 13.8, "with_defects": 13.3}}, "below_which_half_of_the_heat_is_carried_by_relaxation_times_at_300_K": {"frequency_THz": {"pure": 2.2}, "free_path_nm": {"pure": 72}}, "mean_scattering_rates_of_phonons_at_300_K_per_ns": {"1 THz": {"by_the_defects": 0.065, "by_their_mass_alone": 0.0023, "by_their_bonds_alone": 0.063, "in_the_pure_crystal": 18}, "1.5 THz": {"by_the_defects": 0.27, "by_their_mass_alone": 0.012, "by_their_bonds_alone": 0.27, "in_the_pure_crystal": 40}, "2 THz": {"by_the_defects": 1.0, "by_their_mass_alone": 0.048, "by_their_bonds_alone": 1.0, "in_the_pure_crystal": 70}, "3 THz": {"by_the_defects": 5.5, "by_their_mass_alone": 0.22, "by_their_bonds_alone": 5.5, "in_the_pure_crystal": 140}, "4 THz": {"by_the_defects": 19, "by_their_mass_alone": 1.8, "by_their_bonds_alone": 17, "in_the_pure_crystal": 230}, "6 THz": {"by_the_defects": 26, "by_their_mass_alone": 2.1, "by_their_bonds_alone": 21, "in_the_pure_crystal": 350}}}, "lowest_resonance": {"frequency_THz": 4.9}, "the_guest's_neighbours": [{"to": "1 O", "distance_Å": 1.99, "stretching_constant_eV_per_Å2": 4.8}, {"to": "2 O", "distance_Å": 2.03, "stretching_constant_eV_per_Å2": 3.9}, {"to": "1 O", "distance_Å": 2.04, "stretching_constant_eV_per_Å2": 3.3}, {"to": "2 O", "distance_Å": 2.11, "stretching_constant_eV_per_Å2": 1.7}], "Ga's_neighbours_in_the_pure_crystal": [{"to": "3 O", "distance_Å": 1.95, "stretching_constant_eV_per_Å2": 5.7}, {"to": "1 O", "distance_Å": 2.02, "stretching_constant_eV_per_Å2": 3.2}, {"to": "2 O", "distance_Å": 2.08, "stretching_constant_eV_per_Å2": 1.2}], "principal_stiffnesses_against_moving_that_atom_alone_eV_per_Å2": {"Ni": [10.7, 14.9, 15.6], "Ga in the pure crystal": [12.6, 16.7, 18.4]}}}, "agreement": "At 300 K, 1e20 of these defects per cm³ lower the mean conductivity by 2.9% in r²SCAN, 2.3% in HSE06 and 3% in PBEsol. So the methods roughly agree on the added resistivity, whose largest value is 1.24 times the smallest. Beside that of the Ga that it replaces, the guest's mean stiffness is 19% lower in r²SCAN, 17% lower in HSE06 and 14% lower in PBEsol. In every method the change of the bonds alone scatters more than that of mass. The lowest resonance is at 5.1 THz in r²SCAN, 5.1 THz in HSE06 and 4.9 THz in PBEsol.", "structure": {"host": {"cell_in_Å": {"r²SCAN": {"a": 12.276, "b": 3.047, "c": 5.822, "β": 103.8}, "HSE06": {"a": 12.285, "b": 3.042, "c": 5.807, "β": 103.736}, "PBEsol": {"a": 12.273, "b": 3.049, "c": 5.811, "β": 103.733}}, "sites_in_r²SCAN": [["Ga", "4i", 0.0907, 0.0, 0.295], ["Ga", "4i", 0.3412, 0.0, 0.1853], ["O", "4i", 0.1647, 0.0, 0.6094], ["O", "4i", 0.1733, 0.0, 0.0629], ["O", "4i", 0.4963, 0.0, 0.7561]], "starting_structure": "a measured one from the Crystallography Open Database"}, "the_guest's_place_in_r²SCAN_as_fractions_of_the_cell": [0.339, 0.0, 0.179], "nearby_atoms_in_r²SCAN_in_Å_from_the_guest_with_x_along_a_and_y_in_the_plane_of_a_and_b": [["Ni", 0.0, 0.0, 0.0], ["O", 1.96, 0.0, 0.4], ["O", -0.41, -1.58, 1.22], ["O", -0.41, 1.58, 1.22], ["O", -1.93, 0.0, -0.72], ["O", 0.17, -1.6, -1.39], ["O", 0.17, 1.6, -1.39], ["Ga", 0.01, 3.02, 0.04], ["Ga", 0.01, -3.02, 0.04], ["Ga", -1.7, -1.51, -2.05], ["Ga", -1.7, 1.51, -2.05], ["Ga", -3.18, 0.0, 0.65], ["Ga", 0.13, -1.52, 2.95], ["Ga", 0.13, 1.52, 2.95], ["Ga", 2.92, -1.51, 0.67], ["Ga", 2.92, 1.51, 0.67]]}, "notes": {"on all the methods": ["These values are for this defect alone, spread at random, with no clusters or precipitates. The higher concentrations may be far more than the crystal can dissolve.", "A charged defect comes with free carriers or with other defects that balance its charge, and their own scattering is left out, as is any heat that carriers conduct. For a shallow dopant, the free carriers can scatter more than the dopant does.", "The charge's pull on the ions is included only within the supercell. In 16 tests in r²SCAN, carrying it on to 11 Å by Coulomb's law typically raised the added resistivity by about 10% (from −4 to +21%), so it's probably a little low here, unless other charges screen that pull. The rates at the lowest frequencies typically rose by half, and at most nearly threefold, while some others fell. In 56 more tests it moved the lowest resonance by over 10% in about a tenth, and at most by a factor of two.", "Scattering by the defect's spin, or by its hopping between equivalent distortions, is left out.", "Spin–orbit coupling is left out.", "In r²SCAN, the added resistivity at 1e20 per cm³ changes by 3.1% without the finest mesh of wavevectors, by relaxation times, and by 15% if the second neighbours' own force constants come from the strain alone.", "One of the pure crystal's shear moduli can be found from its long waves in two ways, which elasticity requires to agree. As speeds of sound, they differ by 8% in r²SCAN, probably from errors in the supercell's most distant force constants. ", "The pure crystal's own force constants and scattering rates were calculated once beforehand, in 1,291 core-hours, which the runs below leave out.", "VASP prints its BRMIX warning once in a charged cell's first, rough run, since that starts from neutral atoms' density. That one is harmless."]}, "run_times": ["r²SCAN relaxation in VASP, 3 runs (90 to 160 atoms): 519 to 6,951 s each on 32 vCPUs (AMD EPYC, Intel Xeon).", "r²SCAN force constants in VASP, 10 runs (90 to 160 atoms): 2,012 to 8,442 s each on 32 vCPUs (AMD EPYC, Intel Xeon).", "the change in the force constants, and the supercell's stability, 4 runs: 2 s each on 4 vCPUs (AMD EPYC).", "the T-matrix, and the Boltzmann equation in phono3py, 3 runs: 118 to 143 s each on 16 vCPUs (AMD EPYC, Intel Xeon).", "the scattering's phase shifts, for any resonances, 3 runs: 53 to 65 s each on 16 vCPUs (AMD EPYC, Intel Xeon).", "HSE06 relaxation in VASP (90 atoms): 3,316 s on 32 vCPUs (AMD EPYC).", "HSE06 single point, with the orbitals' phases, in VASP (90 atoms): 1,271 s on 32 vCPUs (Intel Xeon).", "HSE06 force constants in VASP, 5 runs (90 atoms): 7,289 to 8,942 s each on 32 vCPUs (AMD EPYC, Intel Xeon).", "PBEsol relaxation in VASP (90 atoms): 823 s on 16 vCPUs (AMD EPYC).", "PBEsol force constants in VASP, 2 runs (90 atoms): 2,866 to 2,886 s each on 16 vCPUs (AMD EPYC)."]}